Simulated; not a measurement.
{"formula": "Cs2AgAsCl6", "space_group": "Fm-3m", "property": "effective masses", "method": {"name": "r²SCAN+rVV10 without spin–orbit coupling or phonons, as the bare bands' conductivity masses, averaged over each edge's carriers at 300 K", "program": "The DFT code and BoltzTraP2 26.3.1", "known_error": "In our tests against HSE06 with spin–orbit coupling, r²SCAN's mean masses were 8% off for the electrons of 12 semiconductors and 13% off for the holes of nine, which were mostly too light."}, "notes": ["The distance to the next band is the least at one k-point, among the states within 0.1 eV of the edge.", "The remaining notes are on the crystal's structure and ground state.", "r²SCAN+rVV10 puts Cu's and Ag's filled d levels too high, so such a compound's gap is typically 1 to 2 eV too narrow, and can close."], "values": {"electron_mass_mₑ": 0.36, "electron_density_of_states_mass_mₑ": 0.89, "effective_density_of_conduction_states_at_300_K_per_cm3": 2.1e+19, "conduction_bottom_at": "L", "distance_to_the_next_conduction_band_eV": 2.05, "hole_mass_mₑ": 0.42, "hole_density_of_states_mass_mₑ": 1.1, "effective_density_of_valence_states_at_300_K_per_cm3": 3e+19, "valence_top_at": "X", "distance_to_the_next_valence_band_eV": 0.94}, "structure": {"cell": {"a": 10.344}, "sites": [["Cs", "8c", 0.25, 0.25, 0.25], ["Ag", "4a", 0, 0, 0], ["As", "4b", 0.5, 0.5, 0.5], ["Cl", "24e", 0.2581, 0, 0]], "relaxed_in": "r²SCAN+rVV10", "starting_structure": "a calculated one from the Alexandria database"}, "ground_state": {"method": "r²SCAN+rVV10", "program": "dft", "energy_above_hull_meV_per_atom": 0, "magnetic_order": "none"}, "run_times": {"this_property": ["r²SCAN+rVV10 single point with band energies (10 atoms, 4×4×4 k-mesh, bands at 16 k-points): 6 s on 4 vCPUs (AMD EPYC).", "r²SCAN+rVV10 single point with band energies, 5 runs (10 atoms, 4×4×4 k-mesh): from 6 s (bands at 85 k-points) to 21 s (bands at 320 k-points) on 16 vCPUs, summing to 65 s.", "BoltzTraP2, band interpolation and Boltzmann transport (10 atoms, 2 bands, 393 irreducible k-points): 7 s on 4 vCPUs (AMD EPYC).", "Together these used 18 vCPU-minutes."]}}